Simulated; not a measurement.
{"formula": "Tl4Y3ScS8", "space_group": "R-3m", "property": "relaxed structure and formation energy", "method": {"name": "r²SCAN+rVV10", "program": "our DFT code"}, "notes": ["A learned potential took the relaxation's first steps, and DFT finished it. No distortion of lower symmetry was looked for, except any that an order of spins or orbitals brings, so the crystal may be unstable against one.", "The values with spin–orbit coupling rest on a further run, with no atom moved. All the others leave it out. In our tests on six compounds, our DFT code and VASP differed by 0.01 eV per atom on average in the coupling's effect on the formation energy.", "The hull is built from a list of measured and predicted phases of these elements, in the same method. Most of those were relaxed by a learned potential and then loosely by DFT, which in a few left the potential's cell as it was.", "In our tests the cohesive energies of 22 transition metals missed by 0.4 eV per atom on average, and a compound carries its elements' errors in proportion.", "Without spin–orbit coupling, which lowers free atoms of Tl, Pb, Bi and Po, the cohesive energy is too high.", "A label such as Tl1 counts that element's sites, in the structure's order.", "Our list of phases has no other structure of this formula, so none was compared.", "The gap in r²SCAN+rVV10 is typically 20 to 30% too narrow, by our tests.", "With spin–orbit coupling a gap in r²SCAN+rVV10 is usually too narrow, so it needn't be nearer the real one than the gap without."], "caution": "Some of these results are doubtful; see the notes after them.", "values": {"formation_energy_eV_per_atom": -1.695, "energy_above_hull_meV_per_atom": 9, "cohesive_energy_eV_per_atom": 4.9, "band_gap_eV": 1.44, "density_g_per_cm3": 5.74, "volume_Å3_per_atom": 25.04, "magnetic_order": "none", "formation_energy_with_spin_orbit_eV_per_atom": -1.656, "band_gap_with_spin_orbit_eV": 1.26, "dimensions_of_bonding": 3, "is_polar": false, "nearest_neighbours_Å": {"Sc–S": 2.64, "Y–S": 2.73, "Tl–S": 3.18}, "neighbours": {"Tl1": "6 S at 3.27 Å [TlS₆ octahedron, angles 77 to 103°]", "Tl2": "6 S at 3.18 Å [TlS₆ octahedron, angles 73 to 107°]", "Y": "6 S (2 at 2.73 and 4 at 2.74 Å) [YS₆ octahedron, angles 84 to 96°]", "Sc": "6 S at 2.64 Å [ScS₆ octahedron]", "S1": "3 Y at 2.73 Å and 3 Tl at 3.18 Å", "S2": "1 Sc at 2.64 Å, 2 Y at 2.74 Å and 3 Tl (2 at 3.18 and 1 at 3.27 Å)"}, "shortest_distances_of_other_pairs_Å": {"Tl–Tl": 3.94, "Y–Y": 3.94, "Y–Sc": 3.94}, "lowest_mixture_of_other_formulas": [{"formula": "TlYS2", "space_group": "R-3m", "share_of_atoms": 0.75, "formation_energy_eV_per_atom": -1.736, "structure_is_from": "the Materials Project"}, {"formula": "TlScS2", "space_group": "P6_3/mmc", "share_of_atoms": 0.25, "formation_energy_eV_per_atom": -1.608, "structure_is_from": "the Materials Project"}], "energy_above_that_mixture_meV_per_atom": 9}, "structure": {"cell": {"a": 7.88, "c": 22.352}, "sites": [["Tl", "3a", 0, 0, 0], ["Tl", "9e", 0.5, 0, 0], ["Y", "9d", 0.5, 0, 0.5], ["Sc", "3b", 0, 0, 0.5], ["S", "6c", 0, 0, 0.2339], ["S", "18h", 0.1608, 0.8392, 0.5654]], "relaxed_in": "r²SCAN+rVV10", "before_relaxation": {"source": "a calculated one from the Alexandria database", "space_group": "R-3m", "cell": {"a": 7.963, "c": 22.528}, "sites": [["Tl", "3a", 0, 0, 0], ["Tl", "9e", 0.5, 0, 0], ["Y", "9d", 0.5, 0, 0.5], ["Sc", "3b", 0, 0, 0.5], ["S", "6c", 0, 0, 0.2333], ["S", "18h", 0.1608, 0.8392, 0.5648]]}}, "notes_on_the_results": {"notes": ["Through its 6 S, Tl1 shares edges with 6 Tl and 6 Y, and corners with 6 Sc. Through its 6 S, Tl2 shares edges with 6 Tl, 4 Y and 2 Sc, and corners with 6 Y. Through its 6 S, Y shares edges with 6 Tl, 4 Y and 2 Sc, and corners with 6 Tl. Through its 6 S, Sc shares edges with 6 Tl and 6 Y, and corners with 6 Tl.", "The formation energy is relative to hcp Tl, hcp Y (ferromagnetic in r²SCAN+rVV10, unlike the real metal; the moments lower that metal by about 40 meV per Y atom), hcp Sc (ferromagnetic in r²SCAN+rVV10, unlike the real metal; the moments lower that metal by about 40 meV per Sc atom) and orthorhombic S₈.", "No moments survive from a start with parallel spins.", "Whether the band gap is direct is left open, since the calculated cell is nearly 4 copies of a smaller one, whose bands it folds together."], "on_the_method": {"known_error": "On compounds with a large volume per atom in our tests, it missed measured formation enthalpies by 0.06 eV per atom and volumes by 1.7% on average. Its competing phases and elements may have used any of our builds. Put on one zero, their energies agreed within 0.13 meV per atom in nine of ten, but about one magnetic run in fifty ended in another state."}}, "run_times": {"relaxation_and_ground_state": ["The learned potential PET-MAD, first guess at the structure, which DFT may not use (16 atoms): 8 s on 4 vCPUs (AMD EPYC).", "Our DFT code, r²SCAN+rVV10 single point, 2 runs (16 atoms): 10 s (16 k-points) and 23 s (25 k-points, spin-polarised) on 4 vCPUs (Intel Xeon).", "Our DFT code, r²SCAN+rVV10 relaxation, 2 runs (16 atoms): 8 s (100 k-points, 2 steps) and 9 s (25 k-points, 5 steps) on 16 vCPUs (Intel Xeon).", "Our DFT code, r²SCAN+rVV10 single point with band energies (16 atoms, 25 k-points, bands at 38 k-points): 9 s on 16 vCPUs (Intel Xeon).", "Our DFT code, r²SCAN+rVV10 single point with band energies (16 atoms, 25 k-points, bands at 12 k-points): 12 s on 4 vCPUs (Intel Xeon).", "Our DFT code, r²SCAN+rVV10+SOC single point with band energies, 2 runs (16 atoms, 16 k-points): 9 s (with a search for the band edges over many further k-points) and 22 s (bands at 9 k-points) on 16 vCPUs (Intel Xeon).", "Together these used 19 vCPU-minutes."]}}